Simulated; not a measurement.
{"material": "amorphous Sc₀.₇Ti₀.₃O₁.₆₅ on 4H-SiC", "family": "amorphous insulators on GaN and silicon carbide", "design": {"channel": "4H-SiC", "host": "Sc", "guest": "Ti", "share": 0.3, "nitrogen": 0}, "what": "one periodic stack of amorphous Sc₀.₇Ti₀.₃O₁.₆₅ and 4H-SiC(0001), with two interfaces", "formula": "Sc26Ti11C120H24O73Si120", "method": "Quenched from the melt with the learned potential PET-MAD, and partly relaxed in r²SCAN with the channel's inner planes held. The barriers use this stack's line-up, HSE06 edges for the channel, and dielectric-dependent PBE0 edges for the vibrating glass. The channel is two mirrored halves, whose backs are capped with hydrogen and face each other across a gap.", "check_against_measurements": {"summary": "Barriers for holes were compared with 18 photoemission values from three groups, mostly of simple oxides on GaN. A change of insulator within one group's values was 0.63 eV off, against 1.03 eV for predicting no change, but among the metal oxides alone it was hardly better than predicting no change. Barriers for electrons failed the same check (1.6 eV off, no better than no change), and oxynitrides, the interface's own dipole and the other properties are unchecked.", "properties": {"barrier for holes": {"bar": "missed, with an error in a change of 0.63 eV, where 0.5 was allowed and predicting no change gives 1.03", "least_change_taken_as_resolved": "0.65 eV"}}, "failed": {"barrier for electrons": "an error in a change of 1.63 eV, against a bar of 0.50 and 1.60 for predicting no change"}}, "known_limit": "Against 12 measured cases on GaN and SiC, ten of this method's conduction edges were within about 0.8 eV, as often high as low. MgO's was about 3 eV too low, and that of an oxide of Al and Ti 1.5 eV too high. So a change in the barrier for electrons between insulators was no better than predicting none.", "caveats": ["By our own rule, a cell is partly crystallised if its cations' strongest Bragg peak is over half a perfect crystal's. Glassy ones have 0.15 to 0.4 of it, and some lie between.", "The hybrid's gaps of these glasses can miss those of real films by about 2 eV either way. Silica's is 9.9 eV against a measured 8.9 (Afanas'ev and Stesmans, 2000), and MgO's barriers on GaN are 2.3 eV for holes and 0.1 for electrons, against a measured 1.2 and 2.8 (Supardan and colleagues, 2019)."], "quench_ps": 13.8, "partly_crystallised": false, "strongest_bragg_peak_of_the_cations": 0.206, "barriers_ev": {"electrons": -0.174, "holes": 2.282}, "r2scan_gap_at_one_k_point_ev": 1.601, "largest_force_left_ev_angstrom": 0.123, "structure_from_learned_potential": {"lattice_angstrom": [[9.228, 5.328, 0.0], [-9.228, 5.328, 0.0], [0.0, 0.0, 44.806]], "sites_fractional": [["Si", 0.9991, 0.508, 0.6126], ["Si", 0.1687, 0.8429, 0.6122], ["Si", 0.9978, 0.0044, 0.6129], ["Si", 0.1658, 0.3382, 0.612], ["Si", 0.332, 0.6734, 0.6121], ["Si", 0.3294, 0.172, 0.612], ["Si", 0.4982, 0.5051, 0.6127], ["Si", 0.6634, 0.8336, 0.6115], ["Si", 0.4993, 0.0019, 0.6092], ["Si", 0.6649, 0.3332, 0.6119], ["Si", 0.8299, 0.6666, 0.6124], ["Si", 0.83, 0.1685, 0.6105], ["C", 0.1663, 0.6729, 0.5981], ["C", 0.3331, 0.0069, 0.5972], ["C", 0.1642, 0.1708, 0.5976], ["C", 0.3321, 0.5052, 0.5982], ["C", 0.4983, 0.8343, 0.5968], ["C", 0.4983, 0.3373, 0.5988], ["C", 0.6654, 0.668, 0.5976], ["C", 0.8309, 0.0013, 0.5978], ["C", 0.6652, 0.1689, 0.5964], ["C", 0.8314, 0.5016, 0.5977], ["C", 0.9978, 0.8358, 0.599], ["C", 0.999, 0.3386, 0.5987], ["Si", 0.1665, 0.6677, 0.5558], ["Si", 0.3329, 0.0013, 0.5553], ["Si", 0.1662, 0.1673, 0.5557], ["Si", 0.3333, 0.501, 0.5558], ["Si", 0.4996, 0.8329, 0.5551], ["Si", 0.4996, 0.3341, 0.556], ["Si", 0.6664, 0.6666, 0.5556], ["Si", 0.833, 0.9999, 0.5557], ["Si", 0.6666, 0.1672, 0.5549], ["Si", 0.8331, 0.5003, 0.5557], ["Si", 0.9994, 0.8336, 0.5562], ["Si", 1.0, 0.3345, 0.5559], ["C", 0.1667, 0.5, 0.5415], ["C", 0.3333, 0.8333, 0.5415], ["C", 0.1667, 1.0, 0.5415], ["C", 0.3333, 0.3333, 0.5415], ["C", 0.5, 0.6667, 0.5415], ["C", 0.5, 0.1667, 0.5415], ["C", 0.6667, 0.5, 0.5415], ["C", 0.8333, 0.8333, 0.5415], ["C", 0.6667, 1.0, 0.5415], ["C", 0.8333, 0.3333, 0.5415], ["C", 0.0, 0.6667, 0.5415], ["C", 0.0, 0.1667, 0.5415], ["Si", 0.1667, 0.5, 0.4992], ["Si", 0.3333, 0.8333, 0.4992], ["Si", 0.1667, 1.0, 0.4992], ["Si", 0.3333, 0.3333, 0.4992], ["Si", 0.5, 0.6667, 0.4992], ["Si", 0.5, 0.1667, 0.4992], ["Si", 0.6667, 0.5, 0.4992], ["Si", 0.8333, 0.8333, 0.4992], ["Si", 0.6667, 1.0, 0.4992], ["Si", 0.8333, 0.3333, 0.4992], ["Si", 0.0, 0.6667, 0.4992], ["Si", 0.0, 0.1667, 0.4992], ["C", 0.1667, 0.6667, 0.4852], ["C", 0.3333, 0.0, 0.4852], ["C", 0.1667, 0.1667, 0.4852], ["C", 0.3333, 0.5, 0.4852], ["C", 0.5, 0.8333, 0.4852], ["C", 0.5, 0.3333, 0.4852], ["C", 0.6667, 0.6667, 0.4852], ["C", 0.8333, 0.0, 0.4852], ["C", 0.6667, 0.1667, 0.4852], ["C", 0.8333, 0.5, 0.4852], ["C", 0.0, 0.8333, 0.4852], ["C", 0.0, 0.3333, 0.4852], ["Si", 0.1667, 0.6667, 0.443], ["Si", 0.3333, 0.0, 0.443], ["Si", 0.1667, 0.1667, 0.443], ["Si", 0.3333, 0.5, 0.443], ["Si", 0.5, 0.8333, 0.443], ["Si", 0.5, 0.3333, 0.443], ["Si", 0.6667, 0.6667, 0.443], ["Si", 0.8333, 0.0, 0.443], ["Si", 0.6667, 0.1667, 0.443], ["Si", 0.8333, 0.5, 0.443], ["Si", 0.0, 0.8333, 0.443], ["Si", 0.0, 0.3333, 0.443], ["C", 1.0, 0.5, 0.4291], ["C", 0.1667, 0.8333, 0.4291], ["C", 0.0, 0.0, 0.4291], ["C", 0.1667, 0.3333, 0.4291], ["C", 0.3333, 0.6667, 0.4291], ["C", 0.3333, 0.1667, 0.4291], ["C", 0.5, 0.5, 0.4291], ["C", 0.6667, 0.8333, 0.4291], ["C", 0.5, 1.0, 0.4291], ["C", 0.6667, 0.3333, 0.4291], ["C", 0.8333, 0.6667, 0.4291], ["C", 0.8333, 0.1667, 0.4291], ["Si", 1.0, 0.5, 0.3868], ["Si", 0.1667, 0.8333, 0.3868], ["Si", 0.0, 0.0, 0.3868], ["Si", 0.1667, 0.3333, 0.3868], ["Si", 0.3333, 0.6667, 0.3868], ["Si", 0.3333, 0.1667, 0.3868], ["Si", 0.5, 0.5, 0.3868], ["Si", 0.6667, 0.8333, 0.3868], ["Si", 0.5, 1.0, 0.3868], ["Si", 0.6667, 0.3333, 0.3868], ["Si", 0.8333, 0.6667, 0.3868], ["Si", 0.8333, 0.1667, 0.3868], ["C", 0.1667, 0.6667, 0.3728], ["C", 0.3333, 0.0, 0.3728], ["C", 0.1667, 0.1667, 0.3728], ["C", 0.3333, 0.5, 0.3728], ["C", 0.5, 0.8333, 0.3728], ["C", 0.5, 0.3333, 0.3728], ["C", 0.6667, 0.6667, 0.3728], ["C", 0.8333, 0.0, 0.3728], ["C", 0.6667, 0.1667, 0.3728], ["C", 0.8333, 0.5, 0.3728], ["C", 0.0, 0.8333, 0.3728], ["C", 0.0, 0.3333, 0.3728], ["H", 0.1667, 0.6667, 0.3489], ["H", 0.3333, 0.0, 0.3489], ["H", 0.1667, 0.1667, 0.3489], ["H", 0.3333, 0.5, 0.3489], ["H", 0.5, 0.8333, 0.3489], ["H", 0.5, 0.3333, 0.3489], ["H", 0.6667, 0.6667, 0.3489], ["H", 0.8333, 0.0, 0.3489], ["H", 0.6667, 0.1667, 0.3489], ["H", 0.8333, 0.5, 0.3489], ["H", 0.0, 0.8333, 0.3489], ["H", 0.0, 0.3333, 0.3489], ["Si", 0.9996, 0.5025, 0.0007], ["Si", 0.1701, 0.8307, 0.9998], ["Si", 0.0042, 0.9993, 0.9995], ["Si", 0.1672, 0.3305, 0.0013], ["Si", 0.3335, 0.6616, 0.999], ["Si", 0.3356, 0.1685, 0.0017], ["Si", 0.501, 0.4999, 0.9995], ["Si", 0.6679, 0.8337, 0.9991], ["Si", 0.506, 0.0005, 0.001], ["Si", 0.6705, 0.3351, 0.9979], ["Si", 0.831, 0.6649, 0.9996], ["Si", 0.836, 0.1662, 0.9983], ["C", 0.1695, 0.6661, 0.0141], ["C", 0.3362, 0.9992, 0.0139], ["C", 0.1679, 0.1648, 0.0152], ["C", 0.3345, 0.4981, 0.0143], ["C", 0.5008, 0.831, 0.0133], ["C", 0.5038, 0.3348, 0.0135], ["C", 0.6667, 0.6679, 0.0136], ["C", 0.835, 0.9995, 0.0132], ["C", 0.671, 0.1684, 0.0132], ["C", 0.8328, 0.5004, 0.0143], ["C", 0.0019, 0.8308, 0.0128], ["C", 0.9996, 0.3333, 0.0133], ["Si", 0.1672, 0.6667, 0.0562], ["Si", 0.3336, 0.9996, 0.0563], ["Si", 0.1668, 0.1663, 0.0567], ["Si", 0.3337, 0.4998, 0.0562], ["Si", 0.5002, 0.8327, 0.056], ["Si", 0.5011, 0.334, 0.0559], ["Si", 0.6666, 0.6671, 0.0559], ["Si", 0.8334, 0.9999, 0.0557], ["Si", 0.6679, 0.1675, 0.0558], ["Si", 0.8328, 0.5, 0.0561], ["Si", 0.0003, 0.8327, 0.0557], ["Si", 0.9993, 0.333, 0.0559], ["C", 0.1667, 0.5, 0.0701], ["C", 0.3333, 0.8333, 0.0701], ["C", 0.1667, 1.0, 0.0701], ["C", 0.3333, 0.3333, 0.0701], ["C", 0.5, 0.6667, 0.0701], ["C", 0.5, 0.1667, 0.0701], ["C", 0.6667, 0.5, 0.0701], ["C", 0.8333, 0.8333, 0.0701], ["C", 0.6667, 1.0, 0.0701], ["C", 0.8333, 0.3333, 0.0701], ["C", 0.0, 0.6667, 0.0701], ["C", 0.0, 0.1667, 0.0701], ["Si", 0.1667, 0.5, 0.1124], ["Si", 0.3333, 0.8333, 0.1124], ["Si", 0.1667, 1.0, 0.1124], ["Si", 0.3333, 0.3333, 0.1124], ["Si", 0.5, 0.6667, 0.1124], ["Si", 0.5, 0.1667, 0.1124], ["Si", 0.6667, 0.5, 0.1124], ["Si", 0.8333, 0.8333, 0.1124], ["Si", 0.6667, 1.0, 0.1124], ["Si", 0.8333, 0.3333, 0.1124], ["Si", 0.0, 0.6667, 0.1124], ["Si", 0.0, 0.1667, 0.1124], ["C", 0.1667, 0.6667, 0.1265], ["C", 0.3333, 0.0, 0.1265], ["C", 0.1667, 0.1667, 0.1265], ["C", 0.3333, 0.5, 0.1265], ["C", 0.5, 0.8333, 0.1265], ["C", 0.5, 0.3333, 0.1265], ["C", 0.6667, 0.6667, 0.1265], ["C", 0.8333, 0.0, 0.1265], ["C", 0.6667, 0.1667, 0.1265], ["C", 0.8333, 0.5, 0.1265], ["C", 0.0, 0.8333, 0.1265], ["C", 0.0, 0.3333, 0.1265], ["Si", 0.1667, 0.6667, 0.1686], ["Si", 0.3333, 0.0, 0.1686], ["Si", 0.1667, 0.1667, 0.1686], ["Si", 0.3333, 0.5, 0.1686], ["Si", 0.5, 0.8333, 0.1686], ["Si", 0.5, 0.3333, 0.1686], ["Si", 0.6667, 0.6667, 0.1686], ["Si", 0.8333, 0.0, 0.1686], ["Si", 0.6667, 0.1667, 0.1686], ["Si", 0.8333, 0.5, 0.1686], ["Si", 0.0, 0.8333, 0.1686], ["Si", 0.0, 0.3333, 0.1686], ["C", 1.0, 0.5, 0.1825], ["C", 0.1667, 0.8333, 0.1825], ["C", 0.0, 0.0, 0.1825], ["C", 0.1667, 0.3333, 0.1825], ["C", 0.3333, 0.6667, 0.1825], ["C", 0.3333, 0.1667, 0.1825], ["C", 0.5, 0.5, 0.1825], ["C", 0.6667, 0.8333, 0.1825], ["C", 0.5, 1.0, 0.1825], ["C", 0.6667, 0.3333, 0.1825], ["C", 0.8333, 0.6667, 0.1825], ["C", 0.8333, 0.1667, 0.1825], ["Si", 1.0, 0.5, 0.2248], ["Si", 0.1667, 0.8333, 0.2248], ["Si", 0.0, 0.0, 0.2248], ["Si", 0.1667, 0.3333, 0.2248], ["Si", 0.3333, 0.6667, 0.2248], ["Si", 0.3333, 0.1667, 0.2248], ["Si", 0.5, 0.5, 0.2248], ["Si", 0.6667, 0.8333, 0.2248], ["Si", 0.5, 1.0, 0.2248], ["Si", 0.6667, 0.3333, 0.2248], ["Si", 0.8333, 0.6667, 0.2248], ["Si", 0.8333, 0.1667, 0.2248], ["C", 0.1667, 0.6667, 0.2389], ["C", 0.3333, 0.0, 0.2389], ["C", 0.1667, 0.1667, 0.2389], ["C", 0.3333, 0.5, 0.2389], ["C", 0.5, 0.8333, 0.2389], ["C", 0.5, 0.3333, 0.2389], ["C", 0.6667, 0.6667, 0.2389], ["C", 0.8333, 0.0, 0.2389], ["C", 0.6667, 0.1667, 0.2389], ["C", 0.8333, 0.5, 0.2389], ["C", 0.0, 0.8333, 0.2389], ["C", 0.0, 0.3333, 0.2389], ["H", 0.1667, 0.6667, 0.2627], ["H", 0.3333, 0.0, 0.2627], ["H", 0.1667, 0.1667, 0.2627], ["H", 0.3333, 0.5, 0.2627], ["H", 0.5, 0.8333, 0.2627], ["H", 0.5, 0.3333, 0.2627], ["H", 0.6667, 0.6667, 0.2627], ["H", 0.8333, 0.0, 0.2627], ["H", 0.6667, 0.1667, 0.2627], ["H", 0.8333, 0.5, 0.2627], ["H", 0.0, 0.8333, 0.2627], ["H", 0.0, 0.3333, 0.2627], ["O", 0.9337, 0.7571, 0.839], ["O", 0.9095, 0.0575, 0.7627], ["Sc", 0.3832, 0.0501, 0.6735], ["O", 0.0135, 0.0055, 0.9636], ["Ti", 0.4839, 0.034, 0.7344], ["O", 0.1401, 0.2972, 0.8031], ["O", 0.6852, 0.3453, 0.9618], ["O", 0.1776, 0.555, 0.7011], ["O", 0.0571, 0.3593, 0.7528], ["O", 0.8689, 0.3436, 0.7022], ["Ti", 0.2814, 0.2499, 0.8084], ["Sc", 0.1113, 0.5176, 0.8784], ["O", 0.8185, 0.2445, 0.7944], ["O", 0.7122, 0.474, 0.8114], ["Sc", 0.036, 0.1525, 0.9356], ["O", 0.5021, 0.6844, 0.6986], ["O", 0.794, 0.6937, 0.9037], ["Ti", 0.5843, 0.7468, 0.7393], ["O", 0.4933, 0.5177, 0.6496], ["Sc", 0.165, 0.7291, 0.764], ["O", 0.5798, 0.9622, 0.9056], ["O", 0.975, 0.5404, 0.9067], ["Sc", 0.9018, 0.9834, 0.7218], ["O", 0.2699, 0.6205, 0.7774], ["O", 0.098, 0.0293, 0.711], ["O", 0.004, 0.0187, 0.6487], ["Sc", 0.147, 0.1668, 0.676], ["O", 0.4659, 0.821, 0.8358], ["O", 0.186, 0.0601, 0.7986], ["Sc", 0.1697, 0.635, 0.9349], ["O", 0.3837, 0.1448, 0.7144], ["Sc", 0.7472, 0.3685, 0.7764], ["Sc", 0.4127, 0.9045, 0.877], ["O", 0.4777, 0.5541, 0.7471], ["Sc", 0.3268, 0.5152, 0.6758], ["O", 0.9984, 0.5224, 0.9645], ["O", 0.1939, 0.8361, 0.9623], ["Ti", 0.6135, 0.5662, 0.7942], ["Sc", 0.3215, 0.432, 0.9331], ["O", 0.1876, 0.8632, 0.6486], ["Ti", 0.7047, 0.9969, 0.9343], ["O", 0.0001, 0.5306, 0.6491], ["Sc", 0.1415, 0.9186, 0.8319], ["O", 0.3143, 0.9407, 0.7563], ["O", 0.5012, 0.5061, 0.963], ["Sc", 0.8089, 0.474, 0.6755], ["O", 0.225, 0.233, 0.9127], ["O", 0.7287, 0.9627, 0.6978], ["O", 0.3182, 0.1701, 0.6492], ["Sc", 0.8368, 0.5115, 0.937], ["O", 0.3399, 0.162, 0.9649], ["O", 0.3494, 0.2812, 0.8478], ["O", 0.9407, 0.5617, 0.7679], ["Ti", 0.9607, 0.218, 0.7829], ["Sc", 0.6552, 0.6671, 0.9337], ["Sc", 0.2746, 0.1275, 0.8819], ["O", 0.5381, 0.8909, 0.7434], ["O", 0.62, 0.6536, 0.8366], ["Sc", 0.9372, 0.601, 0.8182], ["O", 0.3254, 0.6465, 0.9628], ["O", 0.8198, 0.1664, 0.6468], ["O", 0.6688, 0.3257, 0.648], ["Ti", 0.353, 0.0142, 0.9485], ["O", 0.5872, 0.0917, 0.6963], ["O", 0.7845, 0.9441, 0.8433], ["Sc", 0.2089, 0.0509, 0.7488], ["O", 0.8139, 0.6577, 0.9631], ["Ti", 0.7831, 0.1521, 0.6855], ["O", 0.6501, 0.4856, 0.699], ["Sc", 0.6673, 0.6667, 0.6763], ["O", 0.9714, 0.1789, 0.6978], ["O", 0.8134, 0.6511, 0.6492], ["O", 0.9653, 0.6482, 0.705], ["Ti", 0.0573, 0.3701, 0.7124], ["Sc", 0.28, 0.4437, 0.7638], ["O", 0.2514, 0.7263, 0.8926], ["O", 0.8368, 0.1544, 0.961], ["O", 0.6492, 0.8193, 0.6477], ["Sc", 0.8695, 0.8472, 0.872], ["O", 0.1559, 0.7612, 0.8069], ["Sc", 0.2613, 0.6467, 0.8212], ["O", 0.7628, 0.7597, 0.7237], ["O", 0.3254, 0.2683, 0.7631], ["O", 0.3269, 0.9997, 0.8531], ["O", 0.4871, 0.5477, 0.9038], ["O", 0.5111, 0.0047, 0.9638], ["Ti", 0.6336, 0.8243, 0.8234], ["O", 0.1641, 0.3165, 0.9655], ["O", 0.0455, 0.5211, 0.8367], ["O", 0.1658, 0.458, 0.9163], ["Sc", 0.4434, 0.4993, 0.8604], ["O", 0.3627, 0.0356, 0.9101], ["O", 0.586, 0.218, 0.7519], ["Ti", 0.8753, 0.6638, 0.7382], ["O", 0.0194, 0.8252, 0.7537], ["O", 0.3362, 0.8673, 0.6978], ["Sc", 0.1516, 0.7038, 0.6776], ["O", 0.3291, 0.6813, 0.6495], ["O", 0.498, 0.9935, 0.6453], ["Sc", 0.52, 0.8663, 0.678], ["O", 0.6635, 0.8359, 0.9612], ["O", 0.1763, 0.3458, 0.6488], ["O", 0.0789, 0.9975, 0.8686], ["O", 0.2418, 0.3574, 0.7077], ["O", 0.4231, 0.4609, 0.8027], ["O", 0.6545, 0.759, 0.7833], ["Sc", 0.5058, 0.3573, 0.7309], ["O", 0.2844, 0.5285, 0.8532], ["O", 0.6833, 0.5131, 0.7581], ["O", 0.8488, 0.0029, 0.9128]]}, "structure_after_r2scan": {"lattice_angstrom": [[9.228, 5.328, 0.0], [-9.228, 5.328, 0.0], [0.0, 0.0, 44.806]], "sites_fractional": [["Si", 0.9988, 0.5049, 0.6124], ["Si", 0.1685, 0.8397, 0.6122], ["Si", 0.9971, 0.0012, 0.6127], ["Si", 0.1653, 0.3346, 0.6119], ["Si", 0.3314, 0.6698, 0.6119], ["Si", 0.3295, 0.1686, 0.6119], ["Si", 0.4979, 0.5016, 0.6124], ["Si", 0.6634, 0.8305, 0.6113], ["Si", 0.4994, 0.9989, 0.6092], ["Si", 0.6644, 0.3302, 0.6117], ["Si", 0.8299, 0.6637, 0.6122], ["Si", 0.8295, 0.1655, 0.6103], ["C", 0.166, 0.6702, 0.5982], ["C", 0.3332, 0.0038, 0.5973], ["C", 0.1641, 0.1678, 0.5977], ["C", 0.3317, 0.5021, 0.5983], ["C", 0.4981, 0.8316, 0.5968], ["C", 0.498, 0.3344, 0.5987], ["C", 0.6653, 0.6653, 0.5977], ["C", 0.8305, 0.9987, 0.5978], ["C", 0.6649, 0.1663, 0.5965], ["C", 0.8311, 0.4991, 0.5977], ["C", 0.9978, 0.8332, 0.5991], ["C", 0.9987, 0.3358, 0.5988], ["Si", 0.1665, 0.6673, 0.5558], ["Si", 0.333, 0.0008, 0.5553], ["Si", 0.1662, 0.1668, 0.5556], ["Si", 0.3332, 0.5005, 0.5558], ["Si", 0.4995, 0.8324, 0.5551], ["Si", 0.4996, 0.3336, 0.5559], ["Si", 0.6664, 0.6661, 0.5556], ["Si", 0.8328, 0.9994, 0.5556], ["Si", 0.6664, 0.1667, 0.5549], ["Si", 0.833, 0.4998, 0.5557], ["Si", 0.9994, 0.8331, 0.5561], ["Si", 0.9999, 0.334, 0.5559], ["C", 0.1667, 0.5, 0.5415], ["C", 0.3333, 0.8333, 0.5415], ["C", 0.1667, 1.0, 0.5415], ["C", 0.3333, 0.3333, 0.5415], ["C", 0.5, 0.6667, 0.5415], ["C", 0.5, 0.1667, 0.5415], ["C", 0.6667, 0.5, 0.5415], ["C", 0.8333, 0.8333, 0.5415], ["C", 0.6667, 1.0, 0.5415], ["C", 0.8333, 0.3333, 0.5415], ["C", 0.0, 0.6667, 0.5415], ["C", 0.0, 0.1667, 0.5415], ["Si", 0.1667, 0.5, 0.4992], ["Si", 0.3333, 0.8333, 0.4992], ["Si", 0.1667, 1.0, 0.4992], ["Si", 0.3333, 0.3333, 0.4992], ["Si", 0.5, 0.6667, 0.4992], ["Si", 0.5, 0.1667, 0.4992], ["Si", 0.6667, 0.5, 0.4992], ["Si", 0.8333, 0.8333, 0.4992], ["Si", 0.6667, 1.0, 0.4992], ["Si", 0.8333, 0.3333, 0.4992], ["Si", 0.0, 0.6667, 0.4992], ["Si", 0.0, 0.1667, 0.4992], ["C", 0.1667, 0.6667, 0.4852], ["C", 0.3333, 0.0, 0.4852], ["C", 0.1667, 0.1667, 0.4852], ["C", 0.3333, 0.5, 0.4852], ["C", 0.5, 0.8333, 0.4852], ["C", 0.5, 0.3333, 0.4852], ["C", 0.6667, 0.6667, 0.4852], ["C", 0.8333, 0.0, 0.4852], ["C", 0.6667, 0.1667, 0.4852], ["C", 0.8333, 0.5, 0.4852], ["C", 0.0, 0.8333, 0.4852], ["C", 0.0, 0.3333, 0.4852], ["Si", 0.1667, 0.6667, 0.443], ["Si", 0.3333, 0.0, 0.443], ["Si", 0.1667, 0.1667, 0.443], ["Si", 0.3333, 0.5, 0.443], ["Si", 0.5, 0.8333, 0.443], ["Si", 0.5, 0.3333, 0.443], ["Si", 0.6667, 0.6667, 0.443], ["Si", 0.8333, 0.0, 0.443], ["Si", 0.6667, 0.1667, 0.443], ["Si", 0.8333, 0.5, 0.443], ["Si", 0.0, 0.8333, 0.443], ["Si", 0.0, 0.3333, 0.443], ["C", 1.0, 0.5, 0.4291], ["C", 0.1667, 0.8333, 0.4291], ["C", 0.0, 0.0, 0.4291], ["C", 0.1667, 0.3333, 0.4291], ["C", 0.3333, 0.6667, 0.4291], ["C", 0.3333, 0.1667, 0.4291], ["C", 0.5, 0.5, 0.4291], ["C", 0.6667, 0.8333, 0.4291], ["C", 0.5, 1.0, 0.4291], ["C", 0.6667, 0.3333, 0.4291], ["C", 0.8333, 0.6667, 0.4291], ["C", 0.8333, 0.1667, 0.4291], ["Si", 1.0, 0.5, 0.3868], ["Si", 0.1667, 0.8333, 0.3868], ["Si", 0.0, 0.0, 0.3868], ["Si", 0.1667, 0.3333, 0.3868], ["Si", 0.3333, 0.6667, 0.3868], ["Si", 0.3333, 0.1667, 0.3868], ["Si", 0.5, 0.5, 0.3868], ["Si", 0.6667, 0.8333, 0.3868], ["Si", 0.5, 1.0, 0.3868], ["Si", 0.6667, 0.3333, 0.3868], ["Si", 0.8333, 0.6667, 0.3868], ["Si", 0.8333, 0.1667, 0.3868], ["C", 0.1667, 0.6667, 0.3728], ["C", 0.3333, 0.0, 0.3728], ["C", 0.1667, 0.1667, 0.3728], ["C", 0.3333, 0.5, 0.3728], ["C", 0.5, 0.8333, 0.3728], ["C", 0.5, 0.3333, 0.3728], ["C", 0.6667, 0.6667, 0.3728], ["C", 0.8333, 0.0, 0.3728], ["C", 0.6667, 0.1667, 0.3728], ["C", 0.8333, 0.5, 0.3728], ["C", 0.0, 0.8333, 0.3728], ["C", 0.0, 0.3333, 0.3728], ["H", 0.1667, 0.6667, 0.3489], ["H", 0.3333, 0.0, 0.3489], ["H", 0.1667, 0.1667, 0.3489], ["H", 0.3333, 0.5, 0.3489], ["H", 0.5, 0.8333, 0.3489], ["H", 0.5, 0.3333, 0.3489], ["H", 0.6667, 0.6667, 0.3489], ["H", 0.8333, 0.0, 0.3489], ["H", 0.6667, 0.1667, 0.3489], ["H", 0.8333, 0.5, 0.3489], ["H", 0.0, 0.8333, 0.3489], ["H", 0.0, 0.3333, 0.3489], ["Si", 0.9994, 0.5024, 0.0005], ["Si", 0.1691, 0.8296, 0.9999], ["Si", 0.0038, 0.9981, 0.9998], ["Si", 0.1667, 0.3292, 0.0014], ["Si", 0.3328, 0.6611, 0.9992], ["Si", 0.3355, 0.1682, 0.0015], ["Si", 0.5001, 0.4988, 0.0], ["Si", 0.6671, 0.8324, 0.9999], ["Si", 0.5059, 0.0001, 0.0011], ["Si", 0.6708, 0.3353, 0.9975], ["Si", 0.8309, 0.6643, 1.0], ["Si", 0.8358, 0.1652, 0.9984], ["C", 0.169, 0.6655, 0.0142], ["C", 0.3358, 0.9988, 0.0138], ["C", 0.1678, 0.164, 0.0152], ["C", 0.3337, 0.4973, 0.0143], ["C", 0.5002, 0.8307, 0.0135], ["C", 0.5037, 0.334, 0.0135], ["C", 0.6662, 0.6668, 0.0139], ["C", 0.835, 0.9987, 0.0133], ["C", 0.6709, 0.1682, 0.013], ["C", 0.8328, 0.4997, 0.0143], ["C", 0.0017, 0.8302, 0.0131], ["C", 0.9995, 0.3331, 0.0131], ["Si", 0.167, 0.6665, 0.0561], ["Si", 0.3335, 0.9995, 0.0562], ["Si", 0.1669, 0.1661, 0.0566], ["Si", 0.3334, 0.4996, 0.0562], ["Si", 0.4999, 0.8325, 0.056], ["Si", 0.5011, 0.3338, 0.0559], ["Si", 0.6665, 0.6668, 0.0561], ["Si", 0.8334, 0.9998, 0.0557], ["Si", 0.668, 0.1676, 0.0556], ["Si", 0.8328, 0.4997, 0.056], ["Si", 0.0003, 0.8324, 0.0558], ["Si", 0.9992, 0.333, 0.0558], ["C", 0.1667, 0.5, 0.0701], ["C", 0.3333, 0.8333, 0.0701], ["C", 0.1667, 1.0, 0.0701], ["C", 0.3333, 0.3333, 0.0701], ["C", 0.5, 0.6667, 0.0701], ["C", 0.5, 0.1667, 0.0701], ["C", 0.6667, 0.5, 0.0701], ["C", 0.8333, 0.8333, 0.0701], ["C", 0.6667, 1.0, 0.0701], ["C", 0.8333, 0.3333, 0.0701], ["C", 0.0, 0.6667, 0.0701], ["C", 0.0, 0.1667, 0.0701], ["Si", 0.1667, 0.5, 0.1124], ["Si", 0.3333, 0.8333, 0.1124], ["Si", 0.1667, 1.0, 0.1124], ["Si", 0.3333, 0.3333, 0.1124], ["Si", 0.5, 0.6667, 0.1124], ["Si", 0.5, 0.1667, 0.1124], ["Si", 0.6667, 0.5, 0.1124], ["Si", 0.8333, 0.8333, 0.1124], ["Si", 0.6667, 1.0, 0.1124], ["Si", 0.8333, 0.3333, 0.1124], ["Si", 0.0, 0.6667, 0.1124], ["Si", 0.0, 0.1667, 0.1124], ["C", 0.1667, 0.6667, 0.1265], ["C", 0.3333, 0.0, 0.1265], ["C", 0.1667, 0.1667, 0.1265], ["C", 0.3333, 0.5, 0.1265], ["C", 0.5, 0.8333, 0.1265], ["C", 0.5, 0.3333, 0.1265], ["C", 0.6667, 0.6667, 0.1265], ["C", 0.8333, 0.0, 0.1265], ["C", 0.6667, 0.1667, 0.1265], ["C", 0.8333, 0.5, 0.1265], ["C", 0.0, 0.8333, 0.1265], ["C", 0.0, 0.3333, 0.1265], ["Si", 0.1667, 0.6667, 0.1686], ["Si", 0.3333, 0.0, 0.1686], ["Si", 0.1667, 0.1667, 0.1686], ["Si", 0.3333, 0.5, 0.1686], ["Si", 0.5, 0.8333, 0.1686], ["Si", 0.5, 0.3333, 0.1686], ["Si", 0.6667, 0.6667, 0.1686], ["Si", 0.8333, 0.0, 0.1686], ["Si", 0.6667, 0.1667, 0.1686], ["Si", 0.8333, 0.5, 0.1686], ["Si", 0.0, 0.8333, 0.1686], ["Si", 0.0, 0.3333, 0.1686], ["C", 1.0, 0.5, 0.1825], ["C", 0.1667, 0.8333, 0.1825], ["C", 0.0, 0.0, 0.1825], ["C", 0.1667, 0.3333, 0.1825], ["C", 0.3333, 0.6667, 0.1825], ["C", 0.3333, 0.1667, 0.1825], ["C", 0.5, 0.5, 0.1825], ["C", 0.6667, 0.8333, 0.1825], ["C", 0.5, 1.0, 0.1825], ["C", 0.6667, 0.3333, 0.1825], ["C", 0.8333, 0.6667, 0.1825], ["C", 0.8333, 0.1667, 0.1825], ["Si", 1.0, 0.5, 0.2248], ["Si", 0.1667, 0.8333, 0.2248], ["Si", 0.0, 0.0, 0.2248], ["Si", 0.1667, 0.3333, 0.2248], ["Si", 0.3333, 0.6667, 0.2248], ["Si", 0.3333, 0.1667, 0.2248], ["Si", 0.5, 0.5, 0.2248], ["Si", 0.6667, 0.8333, 0.2248], ["Si", 0.5, 1.0, 0.2248], ["Si", 0.6667, 0.3333, 0.2248], ["Si", 0.8333, 0.6667, 0.2248], ["Si", 0.8333, 0.1667, 0.2248], ["C", 0.1667, 0.6667, 0.2389], ["C", 0.3333, 0.0, 0.2389], ["C", 0.1667, 0.1667, 0.2389], ["C", 0.3333, 0.5, 0.2389], ["C", 0.5, 0.8333, 0.2389], ["C", 0.5, 0.3333, 0.2389], ["C", 0.6667, 0.6667, 0.2389], ["C", 0.8333, 0.0, 0.2389], ["C", 0.6667, 0.1667, 0.2389], ["C", 0.8333, 0.5, 0.2389], ["C", 0.0, 0.8333, 0.2389], ["C", 0.0, 0.3333, 0.2389], ["H", 0.1667, 0.6667, 0.2627], ["H", 0.3333, 0.0, 0.2627], ["H", 0.1667, 0.1667, 0.2627], ["H", 0.3333, 0.5, 0.2627], ["H", 0.5, 0.8333, 0.2627], ["H", 0.5, 0.3333, 0.2627], ["H", 0.6667, 0.6667, 0.2627], ["H", 0.8333, 0.0, 0.2627], ["H", 0.6667, 0.1667, 0.2627], ["H", 0.8333, 0.5, 0.2627], ["H", 0.0, 0.8333, 0.2627], ["H", 0.0, 0.3333, 0.2627], ["O", 0.9289, 0.7347, 0.8391], ["O", 0.9116, 0.0441, 0.7629], ["Sc", 0.3833, 0.0435, 0.6732], ["O", 0.0137, 0.002, 0.9639], ["Ti", 0.4803, 0.0173, 0.7339], ["O", 0.1407, 0.2844, 0.8028], ["O", 0.686, 0.3476, 0.9613], ["O", 0.1776, 0.5477, 0.7014], ["O", 0.0553, 0.3464, 0.7527], ["O", 0.8696, 0.3362, 0.7021], ["Ti", 0.28, 0.2345, 0.808], ["Sc", 0.109, 0.5016, 0.8791], ["O", 0.8191, 0.2312, 0.7943], ["O", 0.7125, 0.4529, 0.8126], ["Sc", 0.0307, 0.1467, 0.9362], ["O", 0.5031, 0.6778, 0.6983], ["O", 0.7903, 0.6684, 0.9053], ["Ti", 0.5817, 0.7311, 0.7394], ["O", 0.4932, 0.5112, 0.6496], ["Sc", 0.163, 0.7121, 0.7642], ["O", 0.5749, 0.9495, 0.9064], ["O", 0.9735, 0.5272, 0.9061], ["Sc", 0.8997, 0.9737, 0.7214], ["O", 0.2696, 0.6051, 0.7778], ["O", 0.0956, 0.0189, 0.7108], ["O", 0.0014, 0.0123, 0.6486], ["Sc", 0.1458, 0.1578, 0.6754], ["O", 0.4659, 0.8067, 0.8366], ["O", 0.1853, 0.045, 0.7987], ["Sc", 0.169, 0.6248, 0.9349], ["O", 0.3812, 0.1337, 0.7143], ["Sc", 0.7429, 0.351, 0.7766], ["Sc", 0.4101, 0.8925, 0.8776], ["O", 0.4718, 0.5392, 0.7449], ["Sc", 0.3258, 0.5076, 0.6757], ["O", 0.998, 0.5237, 0.9642], ["O", 0.1929, 0.8348, 0.9623], ["Ti", 0.6194, 0.5514, 0.7969], ["Sc", 0.3215, 0.4159, 0.9334], ["O", 0.1883, 0.8574, 0.6488], ["Ti", 0.7008, 0.9907, 0.9354], ["O", 0.0006, 0.526, 0.6491], ["Sc", 0.1376, 0.9009, 0.832], ["O", 0.3091, 0.9239, 0.7556], ["O", 0.4997, 0.5039, 0.9634], ["Sc", 0.8096, 0.4668, 0.675], ["O", 0.2192, 0.2191, 0.9123], ["O", 0.7298, 0.9547, 0.6972], ["O", 0.3182, 0.1638, 0.6491], ["Sc", 0.8361, 0.514, 0.936], ["O", 0.3413, 0.162, 0.9646], ["O", 0.3435, 0.2647, 0.8477], ["O", 0.9382, 0.5453, 0.7679], ["Ti", 0.9617, 0.2053, 0.7827], ["Sc", 0.6535, 0.6619, 0.9352], ["Sc", 0.2663, 0.1102, 0.882], ["O", 0.5385, 0.8798, 0.7432], ["O", 0.6187, 0.6363, 0.8383], ["Sc", 0.9378, 0.5809, 0.8183], ["O", 0.3245, 0.6468, 0.963], ["O", 0.8186, 0.161, 0.6468], ["O", 0.6673, 0.3213, 0.6479], ["Ti", 0.3512, 0.0109, 0.9489], ["O", 0.5887, 0.0834, 0.6965], ["O", 0.7831, 0.9232, 0.8446], ["Sc", 0.2063, 0.0371, 0.7484], ["O", 0.8128, 0.657, 0.9635], ["Ti", 0.7836, 0.1445, 0.6854], ["O", 0.6531, 0.4784, 0.6998], ["Sc", 0.6663, 0.6581, 0.6758], ["O", 0.9713, 0.171, 0.6977], ["O", 0.8137, 0.6457, 0.6492], ["O", 0.9653, 0.6395, 0.7053], ["Ti", 0.0563, 0.3616, 0.7123], ["Sc", 0.2786, 0.4285, 0.7627], ["O", 0.2486, 0.7122, 0.8918], ["O", 0.8366, 0.1511, 0.961], ["O", 0.6484, 0.8123, 0.6476], ["Sc", 0.8649, 0.8196, 0.8724], ["O", 0.1535, 0.7441, 0.807], ["Sc", 0.2615, 0.6328, 0.8219], ["O", 0.7608, 0.7497, 0.7245], ["O", 0.3219, 0.2536, 0.7626], ["O", 0.3226, 0.9847, 0.8529], ["O", 0.4874, 0.5369, 0.9044], ["O", 0.5104, 0.0036, 0.9637], ["Ti", 0.6316, 0.8073, 0.8245], ["O", 0.1631, 0.3117, 0.9655], ["O", 0.0464, 0.5031, 0.8367], ["O", 0.1678, 0.4476, 0.9168], ["Sc", 0.4402, 0.482, 0.862], ["O", 0.3584, 0.0237, 0.91], ["O", 0.5827, 0.2047, 0.7516], ["Ti", 0.8733, 0.6497, 0.7386], ["O", 0.0165, 0.8105, 0.7541], ["O", 0.3392, 0.8612, 0.6978], ["Sc", 0.1524, 0.6968, 0.6772], ["O", 0.3283, 0.6751, 0.6496], ["O", 0.4984, 0.9887, 0.6454], ["Sc", 0.5219, 0.8591, 0.6773], ["O", 0.661, 0.8314, 0.962], ["O", 0.1756, 0.3395, 0.6489], ["O", 0.0715, 0.9738, 0.869], ["O", 0.2404, 0.3491, 0.7077], ["O", 0.4293, 0.4431, 0.8017], ["O", 0.6493, 0.7399, 0.7846], ["Sc", 0.506, 0.3444, 0.731], ["O", 0.2845, 0.5131, 0.8534], ["O", 0.6805, 0.5009, 0.7595], ["O", 0.8426, 0.9915, 0.9143]]}, "definitions": "The barrier for holes is the channel's valence edge less the insulator's, and that for electrons is the insulator's conduction edge less the channel's. By our own rule, the glass's valence edge passes over one filled level for every 20 anions, which in oxides usually puts it 0.2 to 0.7 eV under the highest, and with nitrogen can put it further. Its conduction edge passes over up to as many empty levels that are spread over fewer than ten atoms.", "run_times": ["r²SCAN and HSE06 on the channel's crystal (8 atoms): 8 s on 16 vCPUs (Intel Xeon).", "melt, quench and vibrations of the glass with PET-MAD, 6 runs (106 atoms): 1,505 to 1,633 s each on 4 vCPUs (AMD EPYC).", "r²SCAN relaxation of the glass in the DFT code, 6 runs (106 atoms): 183 to 1,069 s each on 16 vCPUs (Intel Xeon).", "levels of the glass in the DFT code, once with HSE06 and twice with dielectric-dependent PBE0, 6 runs (106 atoms): 394 to 716 s each on 16 vCPUs (Intel Xeon).", "melt and quench of the insulator on the channel with PET-MAD, 10 runs (278 atoms): 674 to 1,589 s each on 16 vCPUs (AMD EPYC, Intel Xeon).", "r²SCAN relaxation of the stack in the DFT code, 10 runs (374 atoms): 216 to 504 s each on 16 vCPUs (Intel Xeon)."]}